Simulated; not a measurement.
{"formula": "CaAl2Si6O16", "space_group": "P1", "property": "electric field gradients and quadrupole couplings", "method": {"name": "r²SCAN", "program": "dft", "known_error": "In our tests on 74 crystals, 83 quadrupole couplings of various elements lay typically 10% from the measured ones, and within 25% four times in five, though small ones can be far off."}, "notes": ["The gradients are for atoms at rest. Vzz is the tensor's principal value of largest size. A coupling is the size of eQVzz/h, for the isotope's tabulated quadrupole moment Q (Stone, IAEA, INDC(NDS)-0833, 2021). A site's number counts its element's sites in the structure's order.", "The remaining notes are on the crystal's structure and ground state.", "The gap in r²SCAN is typically 20 to 30% too narrow, by our tests."], "caution": "Some of these results are doubtful; see the notes after them.", "values": {"sites": {"Ca": {"Vzz_1e21_V_per_m2": 4.49, "asymmetry": 0.3, "isotope": "43Ca", "quadrupole_coupling_size_MHz": 4.43, "highest_NQR_line_MHz": 0.94}, "Al1": {"Vzz_1e21_V_per_m2": 2.66, "asymmetry": 0.9, "Vzz_axis": "at 85° to its shortest bond (to O)", "isotope": "27Al", "quadrupole_coupling_size_MHz": 9.42, "highest_NQR_line_MHz": 2.53}, "Al2": {"Vzz_1e21_V_per_m2": 1.96, "asymmetry": 0.63, "Vzz_axis": "at 81° to its shortest bond (to O)", "isotope": "27Al", "quadrupole_coupling_size_MHz": 6.93, "highest_NQR_line_MHz": 1.95}, "Si1": {"Vzz_1e21_V_per_m2": 1.67, "asymmetry": 0.61}, "Si2": {"Vzz_1e21_V_per_m2": 1.63, "asymmetry": 0.1}, "Si3": {"Vzz_1e21_V_per_m2": -3.32, "asymmetry": 0.98}, "Si4": {"Vzz_1e21_V_per_m2": -2.25, "asymmetry": 0.91}, "Si5": {"Vzz_1e21_V_per_m2": 1.63, "asymmetry": 0.9}, "Si6": {"Vzz_1e21_V_per_m2": -3.42, "asymmetry": 0.48}, "O1": {"Vzz_1e21_V_per_m2": 7.88, "asymmetry": 0.63, "isotope": "17O", "quadrupole_coupling_size_MHz": 4.88, "highest_NQR_line_MHz": 1.37}, "O2": {"Vzz_1e21_V_per_m2": 5.26, "asymmetry": 0.75, "isotope": "17O", "quadrupole_coupling_size_MHz": 3.25, "highest_NQR_line_MHz": 0.897}, "O3": {"Vzz_1e21_V_per_m2": 10.0, "asymmetry": 0.08, "isotope": "17O", "quadrupole_coupling_size_MHz": 6.2, "highest_NQR_line_MHz": 1.86}, "O4": {"Vzz_1e21_V_per_m2": 6.78, "asymmetry": 0.18, "isotope": "17O", "quadrupole_coupling_size_MHz": 4.2, "highest_NQR_line_MHz": 1.25}, "O5": {"Vzz_1e21_V_per_m2": 5.56, "asymmetry": 0.67, "isotope": "17O", "quadrupole_coupling_size_MHz": 3.44, "highest_NQR_line_MHz": 0.962}, "O6": {"Vzz_1e21_V_per_m2": 8.62, "asymmetry": 0.43, "isotope": "17O", "quadrupole_coupling_size_MHz": 5.34, "highest_NQR_line_MHz": 1.55}, "O7": {"Vzz_1e21_V_per_m2": 7.84, "asymmetry": 0.22, "isotope": "17O", "quadrupole_coupling_size_MHz": 4.85, "highest_NQR_line_MHz": 1.44}, "O8": {"Vzz_1e21_V_per_m2": 9.14, "asymmetry": 0.11, "isotope": "17O", "quadrupole_coupling_size_MHz": 5.66, "highest_NQR_line_MHz": 1.69}, "O9": {"Vzz_1e21_V_per_m2": 9.39, "asymmetry": 0.13, "isotope": "17O", "quadrupole_coupling_size_MHz": 5.81, "highest_NQR_line_MHz": 1.74}, "O10": {"Vzz_1e21_V_per_m2": 5.9, "asymmetry": 0.22, "isotope": "17O", "quadrupole_coupling_size_MHz": 3.65, "highest_NQR_line_MHz": 1.09}, "O11": {"Vzz_1e21_V_per_m2": 5.13, "asymmetry": 0.91, "isotope": "17O", "quadrupole_coupling_size_MHz": 3.18, "highest_NQR_line_MHz": 0.852}, "O12": {"Vzz_1e21_V_per_m2": 7.41, "asymmetry": 0.67, "isotope": "17O", "quadrupole_coupling_size_MHz": 4.59, "highest_NQR_line_MHz": 1.28}, "O13": {"Vzz_1e21_V_per_m2": 5.78, "asymmetry": 0.24, "isotope": "17O", "quadrupole_coupling_size_MHz": 3.58, "highest_NQR_line_MHz": 1.06}, "O14": {"Vzz_1e21_V_per_m2": 8.92, "asymmetry": 0.23, "isotope": "17O", "quadrupole_coupling_size_MHz": 5.52, "highest_NQR_line_MHz": 1.64}, "O15": {"Vzz_1e21_V_per_m2": 6.38, "asymmetry": 0.11, "isotope": "17O", "quadrupole_coupling_size_MHz": 3.95, "highest_NQR_line_MHz": 1.18}, "O16": {"Vzz_1e21_V_per_m2": 5.92, "asymmetry": 0.65, "isotope": "17O", "quadrupole_coupling_size_MHz": 3.67, "highest_NQR_line_MHz": 1.03}}}, "structure": {"cell": {"a": 4.846, "b": 8.372, "c": 8.674, "alpha": 89.61, "beta": 89.75, "gamma": 89.21}, "sites": [["Ca", "1a", 0.0194, 0.0132, -0.0132], ["Al", "1a", 0.0005, 0.8516, 0.6662], ["Al", "1a", 0.7959, 0.717, 0.1661], ["Si", "1a", 0.0412, 0.2319, 0.6693], ["Si", "1a", 0.2878, 0.2118, 0.3312], ["Si", "1a", 0.3, 0.8496, 0.3336], ["Si", "1a", 0.5184, 0.7317, 0.8471], ["Si", "1a", 0.5586, 0.3628, 0.8394], ["Si", "1a", 0.7839, 0.3459, 0.1596], ["O", "1a", 0.0371, 0.2193, 0.2026], ["O", "1a", 0.0796, 0.8428, 0.1909], ["O", "1a", 0.1589, 0.2596, 0.4969], ["O", "1a", 0.1447, 0.8226, 0.4918], ["O", "1a", 0.2215, 0.8202, 0.8274], ["O", "1a", 0.2882, 0.2595, 0.7954], ["O", "1a", 0.4164, 0.0351, 0.3245], ["O", "1a", 0.4682, 0.5408, 0.884], ["O", "1a", 0.5308, 0.332, 0.2812], ["O", "1a", 0.5522, 0.7304, 0.3078], ["O", "1a", 0.6702, 0.8125, -0.0049], ["O", "1a", 0.6871, 0.2685, 0.9924], ["O", "1a", 0.703, 0.748, 0.6965], ["O", "1a", 0.7903, 0.3575, 0.7044], ["O", "1a", 0.8968, 0.5199, 0.1403], ["O", "1a", 0.9309, 0.0567, 0.7088]], "relaxed_in": "r²SCAN", "starting_structure": "a calculated one from the Materials Project"}, "ground_state": {"method": "r²SCAN", "program": "dft", "energy_above_hull_meV_per_atom": 43, "magnetic_order": "none"}, "notes_on_the_results": {"notes": ["By Löwdin's projections, Al1's p orbital along the axis of Vzz holds 0.36 electrons, and the two across it 0.39 each on average; Al2's p orbital along the axis of Vzz holds 0.35 electrons, and the two across it 0.39 each on average. These counts move charge from anions to cations, so they compare only between sites with like neighbours, and to about 0.03 electron. In our tests an imbalance of under 0.2 electron followed the gradient poorly.", "Where the asymmetry is near 1, Vzz's sign and axis say little."]}, "run_times": {"this_property": ["r²SCAN single point with electric field gradients (25 atoms, 108 k-points): 14 s on 16 vCPUs (AMD EPYC).", "r²SCAN single point (25 atoms, 108 k-points): 25 s on 16 vCPUs (AMD EPYC).", "Together these used 10 vCPU-minutes."]}}